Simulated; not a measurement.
{"subject": "Segregation of Ni in place of Si to the metastable form of the coincidence interface of Si-terminated NiSi2(111) with N-terminated TiN(111)", "series": ["Guests in place of Si at the metastable form of the coincidence interface of Si-terminated NiSi2(111) with N-terminated TiN(111), in which the guest changes", "Ni in place of Si at the interfaces of NiSi2 (fluorite), in which the other material or the faces that meet changes"], "method": "Plane-wave PAW r²SCAN, at a cutoff of 510 eV, with no spin–orbit coupling, zero-point energy or entropy. The periodic cell has 192 sites and one guest for every 0.88 nm² of the interface, 10.1 Å from its images. Its size is fixed, and its second interface, whose atoms are held, is 16.1 Å away across the NiSi2. The learned potential PET-MAD proposed forms at the interface from 85 starts. r²SCAN relaxed 7 of those forms, mostly the likeliest to be lowest. The perfect crystal, in a cell of 96 sites, was searched likewise. A guest beside a vacancy wasn't tried, and a large one may lie lower there. Nor was it tried on the sites of the TiN or inside that, where it may lie lower. Relaxations ran to 0.015 eV/Å, looser than the program's default, on 4 k-points with a Gaussian smearing of 0.25 eV. Each energy is a single point on 27 k-points, at a smearing of 0.15 eV, with a search for lower electronic states, extrapolated to no smearing. In those the program solves a few k-points and interpolates to the rest, which isn't its default, and the search's trials take a coarser mesh. The other cells' meshes are about as dense. The other methods are such single points on r²SCAN's lowest structures, scaled to their own volume of NiSi2: PBEsol (480 eV, lengths × 1.0007) and RPBE (480 eV, lengths × 1.0174). Neighbours are an element's atoms up to 1.25 times as far as its nearest. A segregation energy is a form's energy less that of the guest's lowest form in the perfect crystal, so a negative one means that the interface binds it. Whether the guest would dissolve or precipitate isn't tested.", "known_errors": "In our tests on 6 cases at interfaces, twice the area moved the lowest segregation energy by 0.04 eV on average (8% of the mean size, and at most 0.11 eV), and the change in the work of separation by 0.07 eV on average (8% of the mean size, and at most 0.18 eV). Harder searches on other potentials found a form over 0.05 eV lower, in the bulk or at the interface, in none of 20 random cases, and on the faces in 4 of 20. None of those tests had a compound wire or SiO2. ", "lab_check": "Too few measurements could be compared to pass or fail our segregation energies at interfaces. Against the only one, a loosely measured enthalpy at Al's interface with Al₂O₃, r²SCAN bound the guest too weakly, by 57% of the measured size.", "clean_interface": {"method": "r²SCAN", "surface_cells_of_wire_and_partner": [7, 12], "angle_between_their_shortest_lattice_vectors_deg": 10.9, "wire_strain_percent": 0, "partner_principal_strains_percent": [-2.8, -2.8], "wire_thickness_A": 16.1, "partner_thickness_A": 8.8, "wire_atoms_in_a_full_layer": 21, "wire_atoms_added_at_the_interface": 3, "wires_outer_layers": [{"atoms": 4, "spacing_from_the_partners_first_layer_A": 0.84}, {"atoms": 20, "spacing_from_the_partners_first_layer_A": 2.89}], "pairs_across_the_interface": {"Ni-N": {"shortest_A": 2.85}, "Ni-Ti": {"shortest_A": 3.93}, "Si-N": {"shortest_A": 1.74, "within_2.18_A": {"pairs_per_nm2": 18.2, "mean_A": 1.81}}, "Si-Ti": {"shortest_A": 2.69, "within_3.25_A": {"pairs_per_nm2": 15.9, "mean_A": 2.83}}}, "a_layer_of_the_wire": "It has 3 planes, over which its values are means. The outermost plane is 1.34 Å from the partner's first layer.", "parted_face": "The faces keep the interface's own arrangement or number of atoms, so they aren't both perfect.", "work_of_adhesion_against_a_perfect_face_J_m2": 2.2, "work_of_parting_one_layer_within_the_wire_J_m2": 2.13, "found_by": "learned potentials' searches over translations and the number of the wire's formula units, with the lowest forms relaxed in r²SCAN. The orientation and termination were chosen, and the interface was kept sharp."}, "doubts": ["Some of these results are doubtful; see the notes after them."], "in_the_perfect_crystal": [{"form": "in place of Si", "r²SCAN": {"site_without_the_guest": {"neighbours": "4 Ni at a mean 2.33 Å and 6 Si at a mean 2.69 Å", "Voronoi_volume_A3": 14.0}, "guest_to_neighbours_A": {"Ni": [2.49, 2.49, 2.5, 2.5], "Si": [2.53, 2.54, 2.54, 2.54, 2.54, 2.54]}, "guest_Voronoi_volume_A3": 13.4, "largest_move_of_the_host_A": 0.16, "guest_Bader_charge_e": -0.08}}], "at_the_interface": [{"form": "in place of Si, 1.9 Å from the plane", "such_places_per_nm2": 1.14, "r²SCAN": {"site_without_the_guest": {"neighbours": "3 Ni at a mean 2.24 Å, 5 Si at a mean 2.52 Å and 3 N at a mean 3.13 Å", "Voronoi_volume_A3": 13.4}, "guest_to_neighbours_A": {"Si": [2.28, 2.28, 2.35, 2.37, 2.58], "Ni": [2.34, 2.36, 2.41], "N": [3.09, 3.1, 3.37]}, "guest_Voronoi_volume_A3": 12.7, "largest_move_of_the_host_A": 0.26, "guest_Bader_charge_e": -0.32, "segregation_energy_eV": 0.61}}, {"form": "in place of Si, 2.9 Å from the plane", "such_places_per_nm2": 1.14, "r²SCAN": {"site_without_the_guest": {"neighbours": "4 Ni at a mean 2.30 Å and 5 Si at a mean 2.64 Å", "Voronoi_volume_A3": 13.7}, "guest_to_neighbours_A": {"Si": [2.27, 2.35, 2.46, 2.5, 2.77], "Ni": [2.37, 2.42, 2.43, 2.56]}, "guest_Voronoi_volume_A3": 13.1, "largest_move_of_the_host_A": 0.22, "guest_Bader_charge_e": -0.16, "segregation_energy_eV": 1.19}}, {"form": "in place of Si, 2.9 Å from the plane", "such_places_per_nm2": 1.14, "r²SCAN": {"site_without_the_guest": {"neighbours": "5 Ni at a mean 2.36 Å and 5 Si at a mean 2.73 Å", "Voronoi_volume_A3": 13.5}, "guest_off_that_site_A": 0.34, "guest_to_neighbours_A": {"Si": [2.3, 2.41, 2.44, 2.52], "Ni": [2.3, 2.36, 2.37, 2.61, 2.67]}, "guest_Voronoi_volume_A3": 12.7, "largest_move_of_the_host_A": 0.23, "guest_Bader_charge_e": -0.18, "segregation_energy_eV": 1.44}}, {"form": "in place of Si, 2.9 Å from the plane", "such_places_per_nm2": 1.14, "r²SCAN": {"site_without_the_guest": {"neighbours": "4 Ni at a mean 2.29 Å and 6 Si at a mean 2.70 Å", "Voronoi_volume_A3": 13.6}, "guest_to_neighbours_A": {"Si": [2.37, 2.38, 2.47, 2.71, 2.72, 2.8], "Ni": [2.37, 2.37, 2.46, 2.57]}, "guest_Voronoi_volume_A3": 13.3, "largest_move_of_the_host_A": 0.4, "guest_Bader_charge_e": -0.08, "segregation_energy_eV": 1.49}}, {"form": "in place of Si, 2.9 Å from the plane (the roomiest site)", "such_places_per_nm2": 1.14, "r²SCAN": {"site_without_the_guest": {"neighbours": "4 Ni at a mean 2.34 Å and 5 Si at a mean 2.74 Å", "Voronoi_volume_A3": 15.1}, "guest_to_neighbours_A": {"Si": [2.34, 2.39, 2.43, 2.61], "Ni": [2.36, 2.38, 2.58, 2.6]}, "guest_Voronoi_volume_A3": 14.8, "largest_move_of_the_host_A": 0.28, "guest_Bader_charge_e": -0.11, "segregation_energy_eV": 1.55}}, {"form": "in place of Si, 2.8 Å from the plane", "such_places_per_nm2": 1.14, "r²SCAN": {"site_without_the_guest": {"neighbours": "5 Ni at a mean 2.35 Å and 5 Si at a mean 2.74 Å", "Voronoi_volume_A3": 13.6}, "guest_to_neighbours_A": {"Ni": [2.3, 2.33, 2.49, 2.56, 2.66], "Si": [2.31, 2.41, 2.5]}, "guest_Voronoi_volume_A3": 13.4, "largest_move_of_the_host_A": 0.43, "guest_Bader_charge_e": -0.1, "segregation_energy_eV": 1.59}}, {"form": "off its site, 0.9 Å from the plane, with one Si site (the tightest) left empty 1.9 Å away", "such_places_per_nm2": 1.14, "r²SCAN": {"site_without_the_guest": {"neighbours": "3 N at a mean 1.80 Å, 1 Ni at a mean 2.25 Å and 3 Si at a mean 2.75 Å", "Voronoi_volume_A3": 9.8}, "guest_off_that_site_A": 1.92, "guest_to_neighbours_A": {"N": [1.89], "Si": [2.24, 2.25, 2.39, 2.79], "Ni": [2.49, 2.64, 2.76, 2.76]}, "guest_Voronoi_volume_A3": 11.3, "largest_move_of_the_host_A": 0.27, "guest_Bader_charge_e": 0.07, "segregation_energy_eV": 1.7}}], "lowest_form": {"segregation_energy_eV": {"r²SCAN": 0.61, "PBEsol": 0.51, "RPBE": 0.31}, "agreement": "The methods agree on the sign. In r²SCAN, PBEsol and RPBE the guest prefers the bulk. They span 0.30 eV, or 49% of the largest."}, "cohesion": {"method": "The cell is parted between its two materials by 13 Å of vacuum, with a dipole correction, and relaxed. The change in the work of separation is the guest's energy on the faces less that in its lowest form at the interface (Rice and Wang's measure), so a positive one strengthens it and a negative one embrittles it. This is ideal brittle parting, with no plasticity, and it matters only as far as the guest gathers there. r²SCAN relaxed 6 of the potential's forms on the faces. The two materials stay joined at the cell's second interface.", "lab_check": "This sort missed its lab check, of the sign of a guest's effect on adhesion. With the guest in the lowest form that counted on either face, r²SCAN (in some cases r²SCAN+rVV10) had the right sign in 12 of 13 cases where it lowers a measured adhesion, and in 6 of 11 where it raises one (3 of 11 before we found values on oxides' faces unsound, and stopped counting them). With the guest kept on the wire's face those were 9 of 13 and 9 of 11. Most of the measurements are loose, and a bare face can be far more reactive than a real one.", "doubts": ["Some of these results are doubtful; see the notes after them."], "with_the_guest_on_the_face_of_the_wire": {"form": "1.0 Å beneath the outermost plane of the face of NiSi2, though open to the vacuum, with one Si site left empty 2.6 Å away", "r²SCAN": {"site_without_the_guest": {"neighbours": "2 Ni at a mean 2.33 Å and 2 Si at a mean 2.55 Å"}, "guest_off_that_site_A": 2.57, "guest_to_neighbours_A": {"Si": [2.19, 2.23, 2.26, 2.27, 2.49], "Ni": [2.49, 2.57, 2.58]}, "largest_move_of_the_host_A": 0.3, "guest_Bader_charge_e": -0.45, "change_in_work_function_eV": -0.15, "segregation_energy_eV": 0.33}, "change_in_work_of_separation_eV_per_guest": {"r²SCAN": -0.28, "PBEsol": -0.41, "RPBE": -0.32}, "at_this_coverage": {"r²SCAN": {"J_m2": -0.05, "percent_of_the_clean_work": -2.0}}, "agreement": "The methods agree on the sign. In r²SCAN, PBEsol and RPBE it lowers the work of this parting, which may not be the easiest. They span 0.13 eV, or 32% of the largest."}, "with_the_guest_on_the_face_of_the_other_material": "No form there counted, so there's no value, though that parting may be the easier one.", "notes_on_the_results": {"doubts": ["The clean NiSi2 parts more easily within itself, so this isn't where the joint would break, and its own atoms may also gain by staying on the other face.", "So its faces are metastable, and the value of a guest that disturbs them is unsure by up to about 1.4 eV."]}}, "structure": {"about": "The lowest form at the interface, relaxed in r²SCAN, in Å, from the guest outwards. The interface is normal to z.", "cell": [[9.52, 3.298, 0.0], [-7.616, 6.596, 0.0], [-0.098, -0.269, 24.873]], "atoms": "Ni 0.00 0.00 0.00; Si -1.14 0.82 1.80; Si 1.96 -0.86 -0.81; Ni -2.13 0.94 -0.24; Si -1.80 -1.25 -0.85; Ni 0.25 -2.33 -0.27; Si -0.07 2.23 -0.78; Ni 1.95 1.39 -0.29; Si -0.16 -1.84 1.80; N 0.25 1.34 2.77; N -1.40 -0.77 2.65; Si -1.82 1.05 -2.47; Si 0.13 -2.24 -2.50; N 1.20 -1.43 2.81; Si 2.02 1.12 -2.51; Si 3.64 0.29 0.84; Ni -1.93 3.35 -0.28; Ni -1.79 -1.17 -3.30; Ni 0.10 2.20 -3.27; Si 0.11 -0.01 -3.96; Ni 2.05 -1.10 -3.26; N -2.33 1.98 2.66; Si -3.96 -0.12 0.85; Ti 0.09 -0.26 4.05; Si 2.03 3.48 0.80; Ni 3.66 -2.05 -0.03; Si 2.01 -3.59 0.90; N 3.29 0.69 2.55; N -0.70 -3.45 2.61; Ni -3.80 -2.23 -0.13; Si -3.84 2.26 -0.82; Si 0.14 -4.44 -0.92; Ti 1.95 1.87 3.66; Si 3.92 2.20 -0.86; Si -2.22 3.59 1.82; Ni 0.14 4.60 -0.18; Ti 2.89 -0.91 3.73; Ti -0.85 2.51 4.02; Ti -2.84 0.29 3.91; N 2.20 3.56 2.57; Si -3.68 -2.23 -2.40; N -4.29 -0.25 2.59; N -0.69 4.21 2.67; Ti -1.89 -2.43 3.98; Si 0.12 4.42 -2.45; Si 3.92 -2.19 -2.34; Ti 0.99 -3.10 3.92; N 1.69 0.27 5.09; N -1.23 0.84 5.18; Ni -3.71 2.23 -3.29; Si -3.67 0.00 -4.02; N 4.26 -2.05 2.76; Si -1.80 3.30 -4.02; N -0.28 -1.94 5.19; Si -1.79 -3.34 -4.05; Ni 0.13 -4.43 -3.37; Si 2.03 3.27 -4.03; Si 2.02 -3.29 -4.04; Ni 3.96 2.18 -3.29; Si 3.94 0.00 -4.04; Ni -5.63 1.04 -0.27; Si 5.72 -1.06 -0.86; N 0.75 3.00 5.11; Si -1.79 -1.13 -5.59; Si 0.11 2.20 -5.58; Si 2.05 -1.10 -5.57; Ti 1.04 4.62 3.89; N -3.15 -1.35 5.11; Ti -3.85 2.97 3.89; Si -5.60 1.10 -2.50; Ti 4.85 1.35 3.68; N 2.57 -2.50 5.11; Ni 0.13 -0.01 -6.29; N -5.39 2.54 2.63; Ti 0.40 1.37 6.38; N 3.56 2.45 4.99; N -2.19 3.56 5.16; Ti -1.54 -0.80 6.41; Ti 1.31 -1.40 6.38; N -4.11 1.35 5.11; N 4.47 -0.26 5.07; N 6.21 0.18 2.69; Ni 5.81 -1.11 -3.29; Ti -5.67 0.78 3.72; Si -3.69 2.21 -5.59; Ti 5.72 -1.34 3.97; Ti 3.22 0.82 6.28; Ti -2.49 1.91 6.39; Si 0.13 -4.41 -5.64; Si 3.95 2.19 -5.60; Ti -0.58 -3.57 6.39; Ni -3.67 0.01 -6.38; Si -1.75 1.09 -7.13; Ni -1.79 3.30 -6.40; Ni -1.79 -3.33 -6.42; Ni 2.04 3.27 -6.38; Si 0.12 -2.19 -7.13; Ni 2.02 -3.29 -6.40; Si 2.02 1.07 -7.13; Ni 3.95 0.00 -6.41; Ti -0.57 4.11 6.37; Ti 2.28 3.54 6.35; Si 7.37 -0.83 1.75; N 0.06 -0.28 7.64; Ti -4.37 -0.27 6.35; Ti 4.16 -1.94 6.34; N -0.91 2.46 7.60; N 1.99 1.91 7.62; N 2.90 -0.80 7.57; Si 5.83 -1.11 -5.59; N -2.83 0.29 7.65; N -1.84 -2.48 7.59; N 0.99 -3.06 7.64; Si -3.67 -2.19 -7.16; Si 0.14 4.36 -7.16; Si 3.92 -2.20 -7.17; Si 0.14 -0.01 -8.65; Ti -5.37 2.44 6.38; Ti 6.08 0.30 6.34; N -6.93 1.87 5.11; N 1.03 4.61 7.61; Ti -1.28 0.85 8.89; N 7.37 -0.83 5.13; N -3.82 3.02 7.61; Ti 1.69 0.30 8.87; N 4.83 1.41 7.59; Ti -0.27 -2.00 8.89; Si -5.58 1.10 -7.16; Ti 0.64 2.93 8.90; Si -3.65 0.01 -8.72; Ti -3.03 -1.38 8.90; Si -1.78 3.30 -8.73; Si -1.77 -3.32 -8.74; Si 2.05 3.26 -8.72; Si 2.02 -3.29 -8.73; Ti 2.54 -2.39 8.89; N -5.66 0.81 7.67; N 5.75 -1.38 7.52; Si 3.96 -0.01 -8.74; Ni -1.71 1.09 -9.44; Ni 0.11 -2.16 -9.44; Ni 2.02 1.04 -9.45; Ti -2.27 3.64 8.77; Ti 4.59 -0.24 8.74; Ti 3.59 2.42 8.93; Ti -4.06 1.44 8.96; N 0.33 1.26 10.14; N -1.42 -0.81 10.15; N 1.25 -1.29 10.14; Ni -3.64 -2.17 -9.49; Ni 0.15 4.34 -9.50; Ni 3.91 -2.19 -9.51; Si -1.76 -1.07 -10.35; Si 0.17 2.16 -10.35; N -2.48 2.08 10.09; Si 2.01 -1.12 -10.36; N 3.35 0.73 10.06; N -0.68 4.03 9.93; N -0.73 -3.65 10.09; N 2.23 3.47 9.99; N -4.31 -0.28 9.99; N 4.15 -1.80 9.92; Si 0.05 -0.28 11.03; Si -3.61 2.19 -10.22; Ni -5.57 1.10 -9.50; Si 0.11 -4.36 -10.22; Si 3.92 2.14 -10.20; Ti 7.33 -0.95 8.75; Ti -7.00 1.89 8.96; N -5.40 2.55 9.99; N 6.20 0.22 9.92; Si -1.58 3.15 11.24; Si 5.86 -1.10 -10.23; Si 3.85 -0.57 11.23; Si -2.12 -3.41 11.23; Si -1.67 1.12 -11.82; Si 0.09 -2.16 -11.83; Si 2.05 1.01 -11.83; Si 2.02 3.15 11.67; Si -3.91 -0.30 11.66; Ni 0.12 1.88 12.21; Si 2.05 -3.70 11.67; Ni -1.86 -1.31 12.21; Ni 1.90 -1.42 12.21; Si -3.70 -2.21 -11.90; Si 0.17 4.42 -11.90; Si 3.98 -2.24 -11.91; Ni -3.58 2.13 -12.43; Si -5.56 1.09 -11.85; Ni 0.17 -4.32 -12.43; Ni 3.88 2.16 -12.41; Ni 5.77 -1.38 12.42"}, "notes_on_the_results": {"doubts": ["The clean interface is only metastable. "]}, "run_times": ["relaxations with the learned potential PET-MAD, which propose the guest's sites, 3 runs (96 to 192 atoms): 65 to 976 s each on 16 vCPUs (AMD EPYC).", "r²SCAN relaxation, 4 runs (96 to 192 atoms): 94 to 569 s each on 8 vCPUs (AMD EPYC).", "r²SCAN single point, with a search for lower electronic states, in the DFT code (96 atoms): 442 s on 8 vCPUs (AMD EPYC).", "r²SCAN single point, with a search for lower electronic states, in the DFT code, 3 runs (96 to 192 atoms): 287 to 1,168 s each on 16 vCPUs (AMD EPYC).", "PBEsol stresses of the perfect crystal, for its lattice, in the DFT code (3 atoms): 6 s on 16 vCPUs (AMD EPYC).", "PBEsol single point, with a search for lower electronic states, in the DFT code, 2 runs (96 atoms): 231 to 261 s each on 8 vCPUs (AMD EPYC).", "RPBE stresses of the perfect crystal, for its lattice, in the DFT code (3 atoms): 6 s on 16 vCPUs (AMD EPYC).", "RPBE single point, with a search for lower electronic states, in the DFT code, 2 runs (96 atoms): 277 to 314 s each on 8 vCPUs (AMD EPYC, Intel Xeon).", "r²SCAN relaxation, 9 runs (192 atoms): 388 to 773 s each on 16 vCPUs (AMD EPYC).", "r²SCAN single point, with a search for lower electronic states, in the DFT code, 12 runs (192 atoms): 29 to 82 s each on one H200.", "PBEsol single point, with a search for lower electronic states, in the DFT code, 4 runs (192 atoms): 23 to 48 s each on one H200.", "PBEsol single point, with a search for lower electronic states, in the DFT code, 2 runs (192 atoms): 480 to 879 s each on 16 vCPUs (AMD EPYC, Intel Xeon).", "RPBE single point, with a search for lower electronic states, in the DFT code, 4 runs (192 atoms): 24 to 37 s each on one H200.", "RPBE single point, with a search for lower electronic states, in the DFT code, 2 runs (192 atoms): 628 to 935 s each on 16 vCPUs (AMD EPYC).", "r²SCAN relaxation, 9 runs (192 atoms): 15 to 44 s each on one H200."]}